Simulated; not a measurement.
{"formula": "CaCoIrGe2", "space_group": "I-4m2", "property": "magnetic moments under pressure", "method": {"name": "r²SCAN, from cells of slightly less and more volume with the shape and atoms relaxed, at 0 K", "program": "dft", "known_error": "In our tests of r²SCAN on three strongly magnetic metals, the net moment's fall with pressure was within 12% of the measured one in two of them, but three times too small in YFe₂, and in 29 crystals whose d ln m/d ln V was 1 or more, another meta-GGA found no magnetic order in half, and typically differed by a factor of two in the rest."}, "notes": ["The values leave out spin–orbit coupling.", "The remaining notes are on the crystal's structure and ground state.", "r²SCAN puts the magnetic metals Cr, Fe and Co too low in energy beside many of their compounds, so one that has been made can seem unstable, most of all where that element is among its competing phases."], "caution": "Some of these results are doubtful; see the notes after them.", "structure": {"cell": {"a": 4.051, "c": 10.396}, "sites": [["Ca", "2a", 0, 0, 0], ["Co", "2c", 0, 0.5, 0.25], ["Ir", "2d", 0, 0.5, 0.75], ["Ge", "4e", 0, 0, 0.373]], "relaxed_in": "r²SCAN", "starting_structure": "a calculated one from the Open Quantum Materials Database"}, "values": {"log_moment_slope_with_log_volume": null, "hydrostatic_bulk_modulus_GPa": 106}, "ground_state": {"method": "r²SCAN", "program": "dft", "energy_above_hull_meV_per_atom": 7, "magnetic_order": "antiferromagnetic", "kind_of_order_is_decided_in_this_method": false}, "notes_on_the_results": {"notes": ["With 2% less and more volume (steps of 0.02 in ln V), and the shape and atoms relaxed, in the same magnetic order, the pressure changes by +2.25 and −2.01 GPa, which is a bulk modulus of 106 GPa. Each 1% of volume changes a by 0.30% and c by 0.40%.", "The integral of the spin density's size, which is 0.13 μB per atom, changes by −56.93% when squeezed and by +32.46% when stretched. Those make no single slope, as where the spin state changes. The squeezed side alone gives a d ln m/d ln V of 28.46 and the stretched side 16.23, and neither counts as a result.", "The remaining notes are on the crystal's structure and ground state.", "The magnetic order is undecided, since the lowest states are too close to rank with confidence. Only some starts reach its moments, and DFT often gives such a metal moments that the real one lacks, so this one's may not be real."]}, "run_times": {"this_property": ["r²SCAN relaxation in a fixed cell, 8 runs (10 atoms, 576 k-points, spin-polarised): from 56 s (2 steps) to 2.2 min (3 steps) on 16 vCPUs (AMD EPYC), summing to 12 min."]}}